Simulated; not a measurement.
{"formula": "AgF2", "space_group": "Immm", "property": "a calculation that gave no result", "of": {"calculation": "magnetocrystalline anisotropy", "settings": {"functional": "r2SCAN", "self-consistent": false}}, "method": {"name": "magnetocrystalline anisotropy, for the crystal as relaxed in r²SCAN+rVV10", "program": "dft"}, "notes": ["The remaining notes are on the crystal's structure and ground state.", "Without a U, the gap in r²SCAN+rVV10 of a compound with moments on an open d shell can be several times too narrow.", "r²SCAN+rVV10 can choose the wrong magnetic order, or give one to a crystal that really has none."], "caution": "The crystal's structure or ground state is in some doubt; see the notes after the results.", "structure": {"cell": {"a": 3.343, "b": 4.47, "c": 5.463}, "sites": [["Ag", "2a", 0, 0, 0], ["F", "4j", 0.5, 0, 0.2395]], "relaxed_in": "r²SCAN+rVV10", "starting_structure": "a calculated one from the Open Quantum Materials Database"}, "ground_state": {"method": "r²SCAN+rVV10", "program": "dft", "energy_above_hull_meV_per_atom": 49, "magnetic_order": "antiferromagnetic"}, "notes_on_the_results": {"notes": ["The anisotropy is not settled, since second variation couldn't be solved, and self-consistent runs alone aren't made for an order of so low a symmetry. The finest k-mesh has 180 points, with a smearing of 0.05 eV.", "The remaining notes are on the crystal's structure and ground state.", "The crystal's relaxation began in space group C2/m with 3 atoms in the primitive cell, and ended within 0.03 Å of the higher symmetry of space group Immm.", "The crystal lies 49 meV per atom above another structure of this formula, a measured one (COD 1509321) in space group Pbca.", "Against the structure on which the magnetic orders were first compared, the lowest one's relaxation strains the crystal by up to 2.1% and shifts atoms by up to 0.04 Å."]}, "run_times": {"this_calculation": ["r²SCAN single point with force-theorem magnetic anisotropy, stopped by an error (6 atoms, 180 k-points, spin-polarised): 13 s on 16 vCPUs (Intel Xeon).", "r²SCAN single point (6 atoms, 180 k-points, spin-polarised): 35 s on 4 vCPUs (Intel Xeon).", "pymatgen, Ewald sums of magnetic dipoles: 1 s on 4 vCPUs (AMD EPYC).", "Together these used 5.9 vCPU-minutes."]}}